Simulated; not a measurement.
{"formula": "LaCu3Al2", "space_group": "Cmmm", "property": "relaxed structure and formation energy", "method": {"name": "r²SCAN", "program": "dft", "known_error": "On alloys and other crystals with few anions or none in our tests, it missed measured formation enthalpies by 0.05 eV per atom and volumes by 1.5% on average. Its competing phases and elements may have used any of our builds. Put on one zero, their energies agreed within 0.13 meV per atom in nine of ten, but about one magnetic run in fifty ended in another state."}, "notes": ["A learned potential took the relaxation's first steps, and DFT finished it. No distortion of lower symmetry was looked for, except any that an order of spins or orbitals brings, so the crystal may be unstable against one.", "The hull is built from a list of measured and predicted phases of these elements, in the same method. Most of those were relaxed by a learned potential and then loosely by DFT, which in a few left the potential's cell as it was.", "In our tests the cohesive energies of 22 transition metals missed by 0.4 eV per atom on average, and a compound carries its elements' errors in proportion.", "The states at the Fermi level are averaged over about 0.1 eV.", "A label such as Cu1 counts that element's sites, in the structure's order.", "The formation energy is relative to double hcp La, fcc Cu and fcc Al.", "Our list of phases has no other structure of this formula, so none was compared.", "The relaxed crystal is itself among the listed phases, one from the Materials Project."], "values": {"formation_energy_eV_per_atom": -0.401, "energy_above_hull_meV_per_atom": 0, "cohesive_energy_eV_per_atom": 4.2, "band_gap_eV": 0.0, "states_at_fermi_level_per_eV_per_atom": 0.42, "unenhanced_sommerfeld_coefficient_mJ_per_K2_per_mol_of_atoms": 0.98, "density_g_per_cm3": 6.3, "volume_Å3_per_atom": 16.85, "magnetic_order": "none", "dimensions_of_bonding": 3, "is_polar": false, "nearest_neighbours_Å": {"Cu–Cu": 2.55, "Cu–Al": 2.61, "La–Cu": 3.04}, "neighbours": {"La": "10 Cu (2 at 3.04, 4 at 3.06 and 4 at 3.40 Å) and 8 Al at 3.35 Å", "Cu1": "4 Cu at 2.55 Å, 4 Al at 2.62 Å and 4 La at 3.40 Å [icosahedron]", "Cu2": "5 Cu (2 at 2.55, 1 at 2.92 and 2 at 3.11 Å), 4 Al at 2.61 Å and 3 La (1 at 3.04 and 2 at 3.06 Å)", "Al": "6 Cu (4 at 2.61 and 2 at 2.62 Å), 2 Al at 2.68 Å and 4 La at 3.35 Å [icosahedron]"}, "lowest_mixture_of_other_formulas": [{"formula": "La2Cu5Al5", "space_group": "Pmmm", "share_of_atoms": 0.5, "formation_energy_eV_per_atom": -0.451, "structure_is_from": "Alexandria"}, {"formula": "La2Cu7Al3", "space_group": "P2/m", "share_of_atoms": 0.5, "formation_energy_eV_per_atom": -0.338, "structure_is_from": "the Materials Project"}], "energy_above_that_mixture_meV_per_atom": -6}, "structure": {"cell": {"a": 5.366, "b": 9.006, "c": 4.184}, "sites": [["La", "2a", 0, 0, 0], ["Cu", "2c", 0.5, 0, 0.5], ["Cu", "4i", 0, 0.3376, 0], ["Al", "4f", 0.25, 0.25, 0.5]], "relaxed_in": "r²SCAN", "before_relaxation": {"source": "a calculated one from the Materials Project", "space_group": "Cmmm", "cell": {"a": 5.366, "b": 9.012, "c": 4.163}, "sites": [["La", "2a", 0, 0, 0], ["Cu", "2c", 0.5, 0, 0.5], ["Cu", "4i", 0, 0.3389, 0], ["Al", "4f", 0.25, 0.25, 0.5]]}}, "notes_on_the_results": {"notes": ["No lower state came from starting with parallel spins."]}, "run_times": {"relaxation_and_ground_state": ["The learned potential PET-MAD, first guess at the structure, which DFT may not use (6 atoms): 13 s on 4 vCPUs (Intel Xeon).", "r²SCAN single point, 5 runs (6 atoms): from 4 s (90 k-points, spin-polarised) to 14 s (864 k-points) on 4 vCPUs, summing to 39 s.", "r²SCAN relaxation, 2 runs (6 atoms): 9 s (360 k-points, 5 steps) and 21 s (864 k-points, 4 steps) on 4 vCPUs.", "r²SCAN single point with band energies (6 atoms, 420 k-points, bands at 347 k-points): 9 s on 4 vCPUs (AMD EPYC 9R45).", "Together these used 6.1 vCPU-minutes."]}}